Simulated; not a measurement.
{"formula": "FrCuVF6", "space_group": "Imma", "property": "electric field gradients and quadrupole couplings", "method": {"name": "r²SCAN+U (U = 1 eV on V)", "program": "dft", "known_error": "In our tests on 74 crystals, none a known magnet or with a U, 83 quadrupole couplings lay typically 10% from the measured ones, but small ones can be far off, and in four salts with nearly degenerate d orbitals Fe's Mössbauer splittings were mostly 1.6 to 3 times too large."}, "notes": ["The gradients are for atoms at rest. Vzz is the tensor's principal value of largest size. A coupling is the size of eQVzz/h, for the isotope's tabulated quadrupole moment Q (Stone, IAEA, INDC(NDS)-0833, 2021). A site's number counts its element's sites in the structure's order.", "We haven't compared a gradient at Fr with measurement, so the known error doesn't cover it.", "The values leave out spin–orbit coupling.", "The remaining notes are on the crystal's structure and ground state.", "Nearly all the compounds of Fr from which the hull is built are copies of like elements' compounds, so a missing competing phase is likelier than usual.", "A non-collinear magnetic order, of which none was calculated, may be lower.", "r²SCAN+U can choose the wrong magnetic order, or give one to a crystal that really has none."], "caution": "The crystal's structure or ground state is in some doubt; see the notes after the results.", "structure": {"cell": {"a": 7.112, "b": 7.568, "c": 10.572}, "sites": [["Fr", "4e", 0, 0.25, 0.6217], ["Cu", "4c", 0.25, 0.25, 0.25], ["V", "4a", 0, 0, 0], ["F", "4e", 0, 0.25, 0.3106], ["F", "4e", 0, 0.25, 0.9384], ["F", "16j", 0.192, 0.0496, 0.1212]], "relaxed_in": "r²SCAN+U (U = 1 eV on V)", "starting_structure": "a guess, made by putting other elements into another crystal's structure, with its cell estimated from like compounds, by learned potentials and a fit to DFT's volumes"}, "values": {"sites": {"Fr": {"Vzz_1e21_V_per_m2": 6.94, "asymmetry": 0.25}, "Cu": {"Vzz_1e21_V_per_m2": 27.4, "asymmetry": 0.03, "Vzz_axis": "towards a neighbouring F", "isotope": "63Cu", "quadrupole_coupling_size_MHz": 146, "highest_NQR_line_MHz": 72.9}, "V": {"Vzz_1e21_V_per_m2": -7.53, "asymmetry": 0.09, "isotope": "51V", "quadrupole_coupling_size_MHz": 9.47, "highest_NQR_line_MHz": 2.03}, "F1": {"Vzz_1e21_V_per_m2": 13.8, "asymmetry": 0.33}, "F2": {"Vzz_1e21_V_per_m2": 8.61, "asymmetry": 0.29}, "F3": {"Vzz_1e21_V_per_m2": 7.39, "asymmetry": 0.4}}}, "ground_state": {"method": "r²SCAN+U", "program": "dft", "energy_above_hull_meV_per_atom": 0, "magnetic_order": "ferrimagnetic", "kind_of_order_is_decided_in_this_method": false}, "notes_on_the_results": {"notes": ["Among the atoms of Cu, Vzz lies along 2 different directions.", "By Löwdin's projections, Cu's d orbitals hold 9.16 electrons, and dxy + dx²−y² − (dxz + dyz)/2 − dz² is +0.78, with z along the axis of Vzz. These counts move charge from anions to cations, so they compare only between sites with like neighbours, and to about 0.03 electron. A positive imbalance makes Vzz more positive, but uneven p orbitals, which aren't counted, often outweigh it.", "The gradients are those of the magnetic state, whose order, uneven filling of the orbitals or slight distortion can give a site a gradient or an asymmetry that the structure's symmetry forbids. Where it makes a site's atoms differ, the largest is given. Vzz runs from +25.6 to +27.4 at Cu and from +7.07 to +7.39 at F3. An NQR line leaves out the hyperfine field of that order, which would split it.", "The remaining notes are on the crystal's structure and ground state.", "The magnetic order is undecided, since the lowest states are too close to rank with confidence.", "The gap depends on the order: in r²SCAN+U and on the same k-points, another state, with opposed spins and no net moment, has a gap that is 0.08 eV wider.", "In its magnetic order, a distortion shifts atoms by up to 0.01 Å, which is averaged out in the structure that is given.", "The electrons with a U may settle in several states, and this is the lowest that a search found in this cell.", "The crystal has moments on Cu, which has no U, and in our tests on such compounds the gap in r²SCAN+U was typically a third of HSE06's."]}, "run_times": {"this_property": ["r²SCAN+U single point with electric field gradients (18 atoms, 144 k-points, spin-polarised): 31 s on 16 vCPUs (AMD EPYC).", "r²SCAN+U single point (18 atoms, 144 k-points, spin-polarised): 58 s on 16 vCPUs (Intel Xeon).", "Together these used 24 vCPU-minutes."]}}